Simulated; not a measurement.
{"formula": "CaHF", "space_group": "F-43m", "property": "effective masses", "method": {"name": "r²SCAN without spin–orbit coupling or phonons, as the bare bands' conductivity masses, averaged over each edge's carriers at 300 K", "program": "The DFT code and BoltzTraP2 26.3.1"}, "notes": ["The distance to the next band is the least at one k-point, among the states within 0.1 eV of the edge.", "Coordinates of k are in the reciprocal axes of the conventional cell.", "The remaining notes are on the crystal's structure and ground state.", "The gap in r²SCAN is typically 20 to 30% too narrow, by our tests."], "caution": "Some of these results are doubtful; see the notes after them.", "values": {"electron_mass_mₑ": 3.1, "electron_density_of_states_mass_mₑ": 10, "effective_density_of_conduction_states_at_300_K_per_cm3": 8.4e+20, "conduction_bottom_at": "near k = (0.82, 0, 0)", "distance_to_the_next_conduction_band_eV": 2.7, "hole_mass_mₑ": 2.5, "hole_density_of_states_mass_mₑ": 6.1, "effective_density_of_valence_states_at_300_K_per_cm3": 3.8e+20, "valence_top_at": "L", "distance_to_the_next_valence_band_eV": "over 3"}, "structure": {"cell": {"a": 5.424}, "sites": [["Ca", "4a", 0, 0, 0], ["H", "4c", 0.25, 0.25, 0.25], ["F", "4d", 0.75, 0.75, 0.75]], "relaxed_in": "r²SCAN", "starting_structure": "a calculated one from the Materials Project"}, "ground_state": {"method": "r²SCAN", "program": "dft", "energy_above_hull_meV_per_atom": 24, "magnetic_order": "none"}, "notes_on_the_results": {"notes": ["Holes, whose edge lies at L: 2.52 mₑ in all directions. Their density-of-states mass, with all bands and valleys, is 6.13 mₑ. At the edge's own wavevector, the next band lies 3.93 eV lower. Among the states within 0.1 eV of the edge, that vertical distance falls to about 3.81 eV."], "on_the_method": {"known_error": "We have no test on bands as narrow as its electrons', whose masses depend strongly on the functional, and whose real carriers often hop as small polarons, while in our tests the holes' masses of nine semiconductors were 13% off HSE06's."}}, "run_times": {"this_property": ["r²SCAN single point with band energies, 6 runs (3 atoms, 6×6×6 k-mesh): from 4 s (bands at 1 k-point) to 8 s (bands at 320 k-points) on 4 vCPUs (Intel Xeon), summing to 38 s.", "BoltzTraP2, band interpolation and Boltzmann transport (3 atoms, 2 bands, 369 irreducible k-points): 7 s on 4 vCPUs (AMD EPYC).", "Together these used 3.0 vCPU-minutes."]}}